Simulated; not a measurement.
{"formula": "CsPO2S", "space_group": "P-1", "property": "relaxed structure and formation energy", "method": {"name": "r²SCAN+rVV10", "program": "dft", "known_error": "On compounds with a large volume per atom in our tests, it missed measured formation enthalpies by 0.06 eV per atom and volumes by 1.7% on average. Its competing phases and elements may have used one too. Put on one zero, their energies agreed within 0.13 meV per atom in nine of ten, but about one magnetic run in fifty ended in another state."}, "notes": ["A learned potential took the relaxation's first steps, and DFT finished it. No distortion of lower symmetry was looked for, except any that an order of spins or orbitals brings, so the crystal may be unstable against one.", "The hull is built from a list of measured and predicted phases of these elements, in the same method. Most of those were relaxed by a learned potential and then loosely by DFT, which in a few left the potential's cell as it was.", "A label such as Cs1 counts that element's sites, in the structure's order.", "The formation energy is relative to bcc Cs, black P (measured enthalpies usually start from red P or else from white P, which lies higher), O₂ molecules and orthorhombic S₈.", "The gap in r²SCAN+rVV10 is typically 20 to 30% too narrow, by our tests."], "structure": {"cell": {"a": 7.616, "b": 7.843, "c": 8.548, "alpha": 83.96, "beta": 65.77, "gamma": 76.32}, "sites": [["Cs", "2i", 0.1475, 0.168, 0.129], ["Cs", "2i", 0.3387, 0.6368, 0.3411], ["P", "2i", 0.2129, 0.197, 0.5832], ["P", "2i", 0.4232, 0.9065, 0.7322], ["O", "2i", 0.0845, 0.1873, 0.4945], ["O", "2i", 0.2425, 0.0073, 0.6792], ["O", "2i", 0.4369, 0.2001, 0.4456], ["O", "2i", 0.4799, 0.965, 0.2368], ["S", "2i", 0.1388, 0.3915, 0.7403], ["S", "2i", 0.3218, 0.7359, 0.9126]], "relaxed_in": "r²SCAN+rVV10", "before_relaxation": {"source": "a calculated one from the Materials Project", "space_group": "P-1", "cell": {"a": 8.014, "b": 8.189, "c": 8.842, "alpha": 83.42, "beta": 65.42, "gamma": 74.47}, "sites": [["Cs", "2i", 0.1409, 0.1654, 0.1377], ["Cs", "2i", 0.3384, 0.6463, 0.3399], ["P", "2i", 0.2195, 0.1958, 0.5823], ["P", "2i", 0.4272, 0.9086, 0.7313], ["O", "2i", 0.0887, 0.1865, 0.504], ["O", "2i", 0.257, 0.0106, 0.6734], ["O", "2i", 0.4313, 0.1993, 0.4404], ["O", "2i", 0.4825, 0.9708, 0.2327], ["S", "2i", 0.1517, 0.3837, 0.7344], ["S", "2i", 0.3229, 0.744, 0.9024]]}}, "values": {"formation_energy_eV_per_atom": -1.935, "energy_above_hull_meV_per_atom": 15, "cohesive_energy_eV_per_atom": 4.55, "band_gap_eV": 4.77, "gap_is_direct": true, "least_direct_gap_eV": 4.77, "density_g_per_cm3": 3.35, "volume_Å3_per_atom": 22.62, "magnetic_order": "none", "dimensions_of_bonding": 3, "is_polar": false, "nearest_neighbours_Å": {"P–O": 1.48, "P–S": 1.96, "Cs–O": 2.93}, "neighbours": {"Cs1": "4 O at 2.98 to 3.30 Å and 4 S (1 at 3.61, 2 at 3.63 and 1 at 3.72 Å) [1 more O at 3.90 Å]", "Cs2": "4 O (2 at 2.93 to 2.98 and 2 at 3.43 to 3.46 Å, the nearest two 95° apart) and 4 S at 3.62 to 3.71 Å [1 more S at 4.03 Å]", "P1 and P2": "3 O at 1.48 to 1.64 Å and 1 S at 1.96 Å", "O1": "1 P at 1.48 Å and 2 Cs at 2.98 Å", "O2": "2 P at 1.63 and 1.64 Å (130° apart) and 1 Cs at 3.29 Å", "O3": "2 P at 1.63 Å (132° apart) and 2 Cs at 3.43 and 3.46 Å", "O4": "1 P at 1.48 Å and 3 Cs (1 at 2.93, 1 at 3.08 and 1 at 3.30 Å)", "S1 and S2": "1 P at 1.96 Å and 4 Cs at 3.61 to 3.72 Å"}, "shortest_distances_of_other_pairs_Å": {"Cs–P": 3.7}, "lowest_mixture_of_other_formulas": [{"formula": "CsPO3", "space_group": "P2_1/c", "share_of_atoms": 0.667, "formation_energy_eV_per_atom": -2.499, "structure_is_from": "the Materials Project"}, {"formula": "Cs2P2S6", "space_group": "Immm", "share_of_atoms": 0.333, "formation_energy_eV_per_atom": -0.851, "structure_is_from": "the Materials Project"}], "energy_above_that_mixture_meV_per_atom": 15}, "measured": ["Measured on CsPSO2 (P21/c): volume 23.69 Å³/atom (diffraction)."], "notes_on_the_results": {"notes": ["Through its 3 O and 1 S, each P shares corners with 2 P (P–O–P 130 to 132°). That count leaves out Cs.", "Another structure of this formula, a measured one (COD 1536411) in space group P2_1/c, lies 1 meV per atom above the crystal, which counts as a tie, and its volume is about 2% larger.", "No moments survive from a start with parallel spins.", "The band gap is direct, at Γ."]}, "run_times": {"relaxation_and_ground_state": ["The learned potential PET-MAD, first guess at the structure, which DFT may not use (20 atoms): 12 s on 4 vCPUs (Intel Xeon).", "r²SCAN+rVV10 single point, 2 runs (20 atoms): 17 s (3×3×3 k-mesh, spin-polarised) and 70 s (120 k-points) on 4 vCPUs (Intel Xeon).", "r²SCAN+rVV10 relaxation (20 atoms, 3×3×3 k-mesh, 8 steps): 22 s on 4 vCPUs (AMD EPYC 9R45).", "r²SCAN+rVV10 single point with band energies, 2 runs (20 atoms, 3×3×3 k-mesh): 13 s (bands at 7 k-points) and 41 s (bands at 119 k-points) on 4 vCPUs.", "Together these used 12 vCPU-minutes."]}}